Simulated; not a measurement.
{"material": "KTa₀.₇₅Sb₀.₂₅O₃/K₀.₅Ag₀.₅Ta₀.₇₅Sb₀.₂₅O₃ on PrScO₃(001)", "family": "junctions of perovskite oxides", "design": {"substrate": "PrScO3", "face": "001", "first": "KTa0.75Sb0.25O3", "second": "K0.5Ag0.5Ta0.75Sb0.25O3"}, "junction": "KTa₀.₇₅Sb₀.₂₅O₃/K₀.₅Ag₀.₅Ta₀.₇₅Sb₀.₂₅O₃ on PrScO₃(001)", "structure": "perovskite", "substrate": "PrScO₃", "face": "(001)", "method": {"program": "dft", "version": "0.2.0 for most permittivities and relaxations of superlattices", "settings": "PAW at 520 eV. Each layer is relaxed in r²SCAN as a strained bulk crystal. Its band edges are those of a dielectric-dependent hybrid, which is PBE0 with its share of exact exchange set once to the inverse of the layer's electronic permittivity in r²SCAN. r²SCAN adds the shifts from a finer k-mesh and from spin–orbit coupling. The potentials at the atoms of an r²SCAN superlattice line up the two layers, whose middles are held while the interfaces relax, and the barriers are the mean of its two interfaces'."}, "check_against_measurements": {"summary": "The barrier for holes was compared with five measured junctions (Schafranek et al., 2011; Treske et al., 2015; Baniecki et al., 2017; Kim et al., 2019; Hoffmann et al., 2026), which are too few for a verdict. Two of the five are photoemission values that their authors think 0.3 and 0.4 eV too small, and two more junctions were left out since laboratories disagree. Its mean error was 0.58 eV in a value, more than the measured values' mean size of 0.34 eV, and 0.43 eV in a change between two junctions, which beats predicting no change (0.73 eV) only through one of the five. Two barriers calculated as 1.1 eV were measured as 0.16 and 0.30 eV, and one calculated as −0.54 eV as 0.15 eV. HSE06, which hadn't been chosen beforehand, did better on the same five, with 0.37 eV in a value and 0.16 eV in a change. The barrier for electrons did worse than predicting no change, with a mean error of 1.2 eV on six junctions, whose values were derived from valence offsets and gaps, or from tunnelling fits that their authors call underestimates (Kim et al., 2017 and 2019; Cho et al., 2021). Alloys and the gaps are unchecked.", "properties": {"barrier for holes": {"bar": "missed, with too few cases, an error in a change of 0.43 eV, against a bar of 0.35 and 0.73 for predicting no change, and an error in a value of 0.58 eV, against a bar of 0.17", "least_change_taken_as_resolved": "0.75 eV"}}, "failed": {"barrier for electrons": "an error in a change of 0.83 eV, against a bar of 0.13 and 0.27 for predicting no change"}}, "warnings": "An alloy is one small ordered cell, the interfaces are undoped, and the atoms don't vibrate. Whether a layer could be grown, or would relax its strain, separate or take another structure, is untested. Each bulk layer keeps a centre of inversion, so a ferroelectric is calculated unpolarised. The superlattice's free planes can polarise. In five junctions with a titanate, barring their moves in the plane changed the r²SCAN line-up by up to 0.05 eV. Relaxed in the DFT code's r²SCAN, eleven alloys' lattice constants lay from 0.1% below to 0.8% above the interpolated ones, so an alloy's strains can be out by that much. Two B cations in equal amounts are in rock-salt order, whose gap may be far from a random alloy's. The layers share an AO plane at one interface and a BO₂ plane at the other, and the barriers are the mean of the two. Those planes leave no charge even where the cations' valences differ, so any electron gas is left out.", "definitions": "The barrier for electrons is the second layer's conduction edge less the first's, and that for holes is the first's valence edge less the second's. Of the four methods, the last is the result, and the only one that the check against measurements speaks of. The substrate only sets the lattice in the plane. Strain is positive under tension, against a lattice that in an alloy is interpolated linearly between calculated ones.", "barriers_from_the_first_layer_into_the_second_eV": {"r²SCAN": {"electrons": 0.036, "holes": -0.075}, "HSE06": {"electrons": 0.05, "holes": -0.072}, "dielectric-dependent hybrid": {"electrons": 0.009, "holes": -0.169}, "that hybrid with spin–orbit coupling": {"electrons": 0.011, "holes": -0.196}}, "calculated_alignment": "between straddling and staggered, as one barrier is under 0.1 eV", "layers": [{"material": "KTa₀.₇₅Sb₀.₂₅O₃", "is_an_ordered_model_of_an_alloy": true, "strains_along_the_cell_vectors_in_the_plane_percent": [1.31, 1.31], "principal_strains_in_the_plane_percent": [1.31, 1.31], "strain_along_the_growth_percent": -0.51, "mean_bonds_A": {"Ta–O": 2.005, "Sb–O": 2.009}, "mean_B_O_B_angles_degrees": {"in the plane": 180.0, "across the plane": 180.0}, "electronic_permittivity_r2scan": 4.58, "share_of_exact_exchange": 0.218, "orbitals_of_the_edges_r2scan": {"valence": {"O 2p": 1.0}, "conduction": {"Ta 5d": 1.0}}, "gap_eV": {"r²SCAN": 2.613, "HSE06": 3.568, "dielectric-dependent hybrid": 4.035, "that hybrid with spin–orbit coupling": 3.997}, "structure_before_relaxing_A": {"symbols": ["O", "O", "O", "O", "O", "O", "O", "O", "O", "O", "O", "O", "Ta", "Ta", "Ta", "Sb", "K", "K", "K", "K"], "cell": [[5.708, 0.0, 0.0], [0.0, 5.708, 0.0], [0.0, 0.0, 7.904867]], "positions": [[1.2843, 1.5697, -0.197639], [4.1383, 1.2843, 0.197639], [1.5697, 4.4237, -0.197639], [4.4237, 4.1383, 0.197639], [0.285376, 0.0, 1.976217], [2.568624, 2.854, 1.976217], [1.2843, 1.5697, 4.150072], [4.1383, 1.2843, 3.754795], [1.5697, 4.4237, 4.150072], [4.4237, 4.1383, 3.754795], [-0.285376, 0.0, 5.92865], [3.139376, 2.854, 5.92865], [0.0, 0.0, 0.0], [2.854, 2.854, 0.0], [0.0, 0.0, 3.952433], [2.854, 2.854, 3.952433], [2.854, 0.0, 1.976217], [0.0, 2.854, 1.976217], [2.854, 0.0, 5.92865], [0.0, 2.854, 5.92865]]}, "structure_after_relaxing_A": {"symbols": ["O", "O", "O", "O", "O", "O", "O", "O", "O", "O", "O", "O", "Ta", "Ta", "Ta", "Sb", "K", "K", "K", "K"], "cell": [[5.708, 0.0, 0.0], [0.0, 5.708, 0.0], [1e-06, 8e-06, 7.926153]], "positions": [[1.427341, 1.427355, 7.926135], [4.280661, 1.427349, 1.5e-05], [1.42734, 4.280659, 7.926139], [4.28066, 4.280653, 1.9e-05], [8e-06, 1e-05, 1.980882], [2.853985, 2.854009, 1.980927], [1.424311, 1.424313, 3.963097], [4.283698, 1.424321, 3.96306], [1.424303, 4.283688, 3.963094], [4.28369, 4.283696, 3.963057], [5.707994, -1e-06, 5.945271], [2.854016, 2.854, 5.945226], [-0.0, 0.0, 0.0], [2.854, 2.854, 0.0], [1e-06, 4e-06, 3.963077], [2.854001, 2.854004, 3.963077], [2.853983, 9e-06, 1.979597], [8e-06, 2.854007, 1.9796], [2.854018, -1e-06, 5.946556], [-7e-06, 2.854001, 5.946553]]}}, {"material": "K₀.₅Ag₀.₅Ta₀.₇₅Sb₀.₂₅O₃", "is_an_ordered_model_of_an_alloy": true, "strains_along_the_cell_vectors_in_the_plane_percent": [2.11, 2.11], "principal_strains_in_the_plane_percent": [2.11, 2.11], "strain_along_the_growth_percent": -0.41, "mean_bonds_A": {"Ta–O": 2.001, "Sb–O": 2.002}, "mean_B_O_B_angles_degrees": {"in the plane": 179.8, "across the plane": 179.8}, "electronic_permittivity_r2scan": 4.96, "share_of_exact_exchange": 0.202, "orbitals_of_the_edges_r2scan": {"valence": {"O 2p": 0.874, "Ag 4d": 0.126}, "conduction": {"Ta 5d": 0.989, "Ag 4d": 0.01}}, "gap_eV": {"r²SCAN": 2.574, "HSE06": 3.546, "dielectric-dependent hybrid": 3.875, "that hybrid with spin–orbit coupling": 3.812}, "structure_before_relaxing_A": {"symbols": ["O", "O", "O", "O", "O", "O", "O", "O", "O", "O", "O", "O", "Ta", "Ta", "Ta", "Sb", "K", "Ag", "K", "Ag"], "cell": [[5.708, 0.0, 0.0], [0.0, 5.708, 0.0], [0.0, 0.0, 7.80654]], "positions": [[1.2843, 1.5697, -0.195175], [4.1383, 1.2843, 0.195175], [1.5697, 4.4237, -0.195175], [4.4237, 4.1383, 0.195175], [0.285384, 0.0, 1.951635], [2.568616, 2.854, 1.951635], [1.2843, 1.5697, 4.098445], [4.1383, 1.2843, 3.708095], [1.5697, 4.4237, 4.098445], [4.4237, 4.1383, 3.708095], [-0.285384, 0.0, 5.854905], [3.139384, 2.854, 5.854905], [0.0, 0.0, 0.0], [2.854, 2.854, 0.0], [0.0, 0.0, 3.90327], [2.854, 2.854, 3.90327], [2.854, 0.0, 1.951635], [0.0, 2.854, 1.951635], [2.854, 0.0, 5.854905], [0.0, 2.854, 5.854905]]}, "structure_after_relaxing_A": {"symbols": ["O", "O", "O", "O", "O", "O", "O", "O", "O", "O", "O", "O", "Ta", "Ta", "Ta", "Sb", "K", "Ag", "K", "Ag"], "cell": [[5.708, 0.0, 0.0], [0.0, 5.708, 0.0], [0.000207, -5.2e-05, 7.872225]], "positions": [[1.427803, 1.427009, 7.869701], [4.280329, 1.426993, 0.002222], [1.427879, 4.280956, 7.870003], [4.280405, 4.28094, 0.002525], [0.00313, 0.000252, 1.967864], [2.84946, 2.853741, 1.970003], [1.42264, 1.429805, 3.939042], [4.285761, 1.429975, 3.933544], [1.422447, 4.277974, 3.938682], [4.285567, 4.278143, 3.933184], [5.705078, -0.000304, 5.904361], [2.858747, 2.854208, 5.902223], [-0.0, -0.0, 0.0], [2.854, 2.854, 0.0], [0.000104, -2.6e-05, 3.936113], [2.854104, 2.853974, 3.936113], [2.8538, -8e-06, 1.966506], [-0.000598, 2.854003, 1.961471], [2.854408, -4.4e-05, 5.905719], [0.000805, 2.853946, 5.910755]]}}], "superlattice": {"thicknesses_A": {"K₀.₅Ag₀.₅Ta₀.₇₅Sb₀.₂₅O₃": 21.6, "KTa₀.₇₅Sb₀.₂₅O₃": 25.8}, "atoms_held": [1, 3, 6, 8, 11, 14, 17, 20, 23, 26, 29, 31, 34, 36, 39, 42, 45, 48, 51, 53, 56, 59, 63, 66, 70, 73, 76, 79, 82, 85, 89, 92, 95, 98, 102, 105, 108, 111, 115, 118], "structure_before_relaxing_A": {"symbols": ["O", "O", "O", "O", "O", "O", "O", "O", "O", "O", "O", "O", "O", "O", "O", "O", "O", "O", "O", "O", "O", "O", "O", "O", "O", "O", "O", "O", "O", "O", "O", "O", "O", "Ta", "Ta", "Ta", "Ta", "Ta", "Ta", "Ta", "Ta", "Sb", "Sb", "Sb", "K", "K", "K", "Ag", "Ag", "Ag", "K", "K", "Ag", "Ag", "Ag", "O", "O", "O", "O", "O", "O", "O", "O", "O", "O", "O", "O", "O", "O", "O", "O", "O", "O", "O", "O", "O", "O", "O", "O", "O", "O", "O", "O", "O", "O", "O", "O", "O", "O", "O", "O", "O", "O", "O", "Ta", "Ta", "Ta", "Ta", "Ta", "Ta", "Ta", "Ta", "Ta", "Ta", "Sb", "Sb", "Sb", "K", "K", "K", "K", "K", "K", "K", "K", "K", "K", "K", "K", "K"], "cell": [[5.708, 0.0, 0.0], [0.0, 5.708, 0.0], [0.000572, -0.000117, 47.408616]], "positions": [[1.428168, 1.426944, 47.406092], [1.427803, 1.427009, 7.869701], [1.42801, 1.426957, 15.741926], [4.280536, 1.426941, 7.874447], [4.280743, 1.426889, 15.746672], [1.428244, 4.280891, 47.406394], [1.427879, 4.280956, 7.870003], [1.428086, 4.280904, 15.742228], [4.280612, 4.280888, 7.87475], [4.280819, 4.280836, 15.746975], [0.00313, 0.000252, 1.967864], [0.003337, 0.0002, 9.840089], [0.003544, 0.000148, 17.712314], [2.84946, 2.853741, 1.970003], [2.849667, 2.853689, 9.842228], [2.849874, 2.853637, 17.714453], [1.42264, 1.429805, 3.939042], [1.422847, 1.429753, 11.811267], [1.423054, 1.429701, 19.683492], [4.285761, 1.429975, 3.933544], [4.285968, 1.429923, 11.805769], [4.286175, 1.429871, 19.677994], [1.422447, 4.277974, 3.938682], [1.422654, 4.277922, 11.810907], [1.422861, 4.27787, 19.683132], [4.285567, 4.278143, 3.933184], [4.285774, 4.278091, 11.805409], [4.285981, 4.278039, 19.677634], [5.705078, 5.707696, 5.904361], [5.705285, 5.707644, 13.776586], [2.858747, 2.854208, 5.902223], [2.858954, 2.854156, 13.774448], [2.859161, 2.854104, 21.646673], [-0.0, -0.0, -0.0], [0.000207, 5.707948, 7.872225], [0.000414, 5.707896, 15.74445], [2.854207, 2.853948, 7.872225], [2.854414, 2.853896, 15.74445], [0.000104, 5.707974, 3.936113], [0.000311, 5.707922, 11.808338], [0.000518, 5.70787, 19.680563], [2.854104, 2.853974, 3.936113], [2.854311, 2.853922, 11.808338], [2.854518, 2.85387, 19.680563], [2.8538, 5.707992, 1.966506], [2.854007, 5.70794, 9.838731], [2.854214, 5.707888, 17.710956], [5.707402, 2.854003, 1.961471], [5.707609, 2.853951, 9.833696], [5.707816, 2.853899, 17.705921], [2.854408, 5.707956, 5.905719], [2.854615, 5.707904, 13.777944], [0.000805, 2.853946, 5.910755], [0.001012, 2.853894, 13.78298], [0.001219, 2.853842, 21.655205], [1.427909, 1.427206, 23.630139], [1.42791, 1.427214, 31.556292], [1.427911, 1.427222, 39.482445], [4.28123, 1.427208, 23.630172], [4.281231, 1.427216, 31.556325], [4.281232, 1.427224, 39.482478], [4.280661, 1.427349, 1.5e-05], [1.427908, 4.28051, 23.630143], [1.427909, 4.280518, 31.556296], [1.42791, 4.280526, 39.482449], [4.281229, 4.280512, 23.630176], [4.28123, 4.28052, 31.556329], [4.281231, 4.280528, 39.482482], [4.28066, 4.280653, 1.9e-05], [0.000577, 5.707869, 25.611039], [0.000578, 5.707877, 33.537192], [0.000579, 5.707885, 41.463345], [2.854554, 2.853868, 25.611084], [2.854555, 2.853876, 33.537237], [2.854556, 2.853884, 41.46339], [1.42488, 1.424172, 27.593254], [1.424881, 1.42418, 35.519407], [1.424882, 1.424188, 43.44556], [4.284267, 1.42418, 27.593217], [4.284268, 1.424188, 35.51937], [4.284269, 1.424196, 43.445523], [1.424872, 4.283547, 27.593251], [1.424873, 4.283555, 35.519404], [1.424874, 4.283563, 43.445557], [4.284259, 4.283555, 27.593214], [4.28426, 4.283563, 35.519367], [4.284261, 4.283571, 43.44552], [0.000562, 5.70785, 21.649275], [0.000563, 5.707858, 29.575428], [0.000564, 5.707866, 37.501581], [0.000565, 5.707874, 45.427734], [2.854585, 2.853859, 29.575383], [2.854586, 2.853867, 37.501536], [2.854587, 2.853875, 45.427689], [0.000569, 5.707859, 23.630157], [0.00057, 5.707867, 31.55631], [0.000571, 5.707875, 39.482463], [2.854569, 2.853859, 23.630157], [2.85457, 2.853867, 31.55631], [2.854571, 2.853875, 39.482463], [2.854, 2.854, -0.0], [0.00057, 5.707863, 27.593234], [0.000571, 5.707871, 35.519387], [0.000572, 5.707879, 43.44554], [2.85457, 2.853863, 27.593234], [2.854571, 2.853871, 35.519387], [2.854572, 2.853879, 43.44554], [2.854552, 5.707868, 25.609754], [2.854553, 5.707876, 33.535907], [2.854554, 5.707884, 41.46206], [0.000577, 2.853866, 25.609757], [0.000578, 2.853874, 33.53591], [0.000579, 2.853882, 41.462063], [2.854586, 5.70785, 21.65056], [2.854587, 5.707858, 29.576713], [2.854588, 5.707866, 37.502866], [2.854589, 5.707874, 45.429019], [0.000562, 2.85386, 29.57671], [0.000563, 2.853868, 37.502863], [0.000564, 2.853876, 45.429016]]}, "structure_after_relaxing_A": {"symbols": ["O", "O", "O", "O", "O", "O", "O", "O", "O", "O", "O", "O", "O", "O", "O", "O", "O", "O", "O", "O", "O", "O", "O", "O", "O", "O", "O", "O", "O", "O", "O", "O", "O", "Ta", "Ta", "Ta", "Ta", "Ta", "Ta", "Ta", "Ta", "Sb", "Sb", "Sb", "K", "K", "K", "Ag", "Ag", "Ag", "K", "K", "Ag", "Ag", "Ag", "O", "O", "O", "O", "O", "O", "O", "O", "O", "O", "O", "O", "O", "O", "O", "O", "O", "O", "O", "O", "O", "O", "O", "O", "O", "O", "O", "O", "O", "O", "O", "O", "O", "O", "O", "O", "O", "O", "O", "Ta", "Ta", "Ta", "Ta", "Ta", "Ta", "Ta", "Ta", "Ta", "Ta", "Sb", "Sb", "Sb", "K", "K", "K", "K", "K", "K", "K", "K", "K", "K", "K", "K", "K"], "cell": [[5.708, 0.0, 0.0], [0.0, 5.708, 0.0], [0.000572, -0.000117, 47.408616]], "positions": [[1.428744, 1.427163, 47.409119], [1.427803, 1.427009, 7.869701], [1.428334, 1.427051, 15.745318], [4.280536, 1.426941, 7.874447], [4.281031, 1.426814, 15.746732], [1.42882, 4.280672, 47.409421], [1.427879, 4.280956, 7.870003], [1.42841, 4.28081, 15.74562], [4.280612, 4.280888, 7.87475], [4.281107, 4.280911, 15.747035], [-0.001194, 0.000252, 1.966762], [0.003337, 0.0002, 9.840089], [-0.000236, 0.000148, 17.715961], [2.858126, 2.853741, 1.970294], [2.849667, 2.853689, 9.842228], [2.855932, 2.853637, 17.717754], [1.423595, 1.4299, 3.935046], [1.422847, 1.429753, 11.811267], [1.422874, 1.429756, 19.684515], [4.286874, 1.430041, 3.9369], [4.285968, 1.429923, 11.805769], [4.286266, 1.429923, 19.687637], [1.423402, 4.277879, 3.934686], [1.422654, 4.277922, 11.810907], [1.422681, 4.277815, 19.684155], [4.28668, 4.278077, 3.93654], [4.285774, 4.278091, 11.805409], [4.286072, 4.277987, 19.687277], [5.707907, 5.707696, 5.903892], [5.705285, 5.707644, 13.776586], [2.855664, 2.854208, 5.901966], [2.858954, 2.854156, 13.774448], [2.85137, 2.854104, 21.652893], [0.000622, -0.0, 8.7e-05], [0.000207, 5.707948, 7.872225], [0.000399, 5.707896, 15.746703], [2.854207, 2.853948, 7.872225], [2.855187, 2.853896, 15.746124], [0.000691, 5.707974, 3.935392], [0.000311, 5.707922, 11.808338], [0.000594, 5.70787, 19.686442], [2.855325, 2.853974, 3.935975], [2.854311, 2.853922, 11.808338], [2.854344, 2.85387, 19.685399], [2.855151, 5.707992, 1.96322], [2.854007, 5.70794, 9.838731], [2.854747, 5.707888, 17.714934], [5.70962, 2.854003, 1.969611], [5.707609, 2.853951, 9.833696], [5.708795, 2.853899, 17.707996], [2.854466, 5.707956, 5.904972], [2.854615, 5.707904, 13.777944], [0.001186, 2.853946, 5.912478], [0.001012, 2.853894, 13.78298], [0.000137, 2.853842, 21.657016], [1.428243, 1.426765, 23.625605], [1.42791, 1.427214, 31.556292], [1.428169, 1.427249, 39.482747], [4.281013, 1.426999, 23.623035], [4.281231, 1.427216, 31.556325], [4.281417, 1.42724, 39.48233], [4.281028, 1.426896, -0.002397], [1.428242, 4.280951, 23.625609], [1.427909, 4.280518, 31.556296], [1.428168, 4.280499, 39.482751], [4.281012, 4.280721, 23.623039], [4.28123, 4.28052, 31.556329], [4.281416, 4.280512, 39.482334], [4.281027, 4.281106, -0.002393], [-0.000698, 5.707869, 25.606899], [0.000578, 5.707877, 33.537192], [0.000342, 5.707885, 41.462932], [2.855636, 2.853868, 25.605524], [2.854555, 2.853876, 33.537237], [2.855721, 2.853884, 41.463624], [1.424775, 1.424122, 27.588979], [1.424881, 1.42418, 35.519407], [1.425562, 1.424145, 43.445112], [4.284138, 1.424115, 27.589872], [4.284268, 1.424188, 35.51937], [4.284828, 1.424162, 43.446658], [1.424767, 4.283597, 27.588976], [1.424873, 4.283555, 35.519404], [1.425554, 4.283606, 43.445109], [4.28413, 4.28362, 27.589869], [4.28426, 4.283563, 35.519367], [4.28482, 4.283605, 43.446655], [0.002676, 5.70785, 21.656288], [0.000735, 5.707858, 29.57378], [0.000564, 5.707866, 37.501581], [0.003008, 5.707874, 45.426706], [2.854215, 2.853859, 29.573451], [2.854586, 2.853867, 37.501536], [2.853555, 2.853875, 45.427986], [0.000499, 5.707859, 23.623794], [0.00057, 5.707867, 31.55631], [0.000717, 5.707875, 39.482589], [2.85423, 2.853859, 23.62132], [2.85457, 2.853867, 31.55631], [2.854857, 2.853875, 39.48276], [2.854843, 2.854, 0.002164], [0.000302, 5.707863, 27.590203], [0.000571, 5.707871, 35.519387], [0.001315, 5.707879, 43.445515], [2.854519, 2.853863, 27.589579], [2.854571, 2.853871, 35.519387], [2.855093, 2.853879, 43.445911], [2.854431, 5.707868, 25.607149], [2.854553, 5.707876, 33.535907], [2.854979, 5.707884, 41.461608], [0.000486, 2.853866, 25.599051], [0.000578, 2.853874, 33.53591], [0.001053, 2.853882, 41.462104], [2.854257, 5.70785, 21.659982], [2.854423, 5.707858, 29.575289], [2.854588, 5.707866, 37.502866], [2.855282, 5.707874, 45.426365], [0.000548, 2.85386, 29.57481], [0.000563, 2.853868, 37.502863], [0.001195, 2.853876, 45.434874]]}}, "run_times": ["r²SCAN relaxation of a strained layer in the DFT code, 4 runs (20 atoms): 57 to 153 s each on 16 vCPUs (AMD EPYC, Intel Xeon).", "r²SCAN bands and permittivity of a strained layer in the DFT code, 2 runs (20 atoms): 271 to 282 s each on 16 vCPUs (Intel Xeon).", "r²SCAN, HSE06, dielectric-dependent hybrid and spin–orbit levels of a strained layer in the DFT code, 2 runs (20 atoms): 125 to 244 s each on 16 vCPUs (AMD EPYC, Intel Xeon).", "r²SCAN relaxation of the superlattice (120 atoms): 271 s on 16 vCPUs (Intel Xeon)."]}